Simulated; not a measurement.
{"formula": "Ta4AuGaC2", "space_group": "P-6m2", "property": "Bader charges", "method": {"name": "r²SCAN, with Bader's analysis of the density", "program": "our DFT code", "known_error": "In our tests on over 100 crystals, our DFT code's and VASP's mean charges of an element differed by 0.01 e in the median, and by about 0.3 e at most, in perchlorates, where our DFT code's match a calculation with all the electrons."}, "notes": ["Sites are numbered by element in the order of the structure's list, and are given only where an element's atoms differ by 0.05 e or more.", "A Bader charge is not an oxidation state: in a salt it's usually smaller, and in an alloy it also counts how the atoms share the space.", "Our own script averages the atoms' charges, and gives any maximum of the density on a bond between two like atoms of a non-metal or metalloid to those atoms.", "Electrons between the atoms, as in an electride, count as an atom's unless the density has a maximum there.", "The values leave out spin–orbit coupling."], "structure": {"cell": {"a": 3.135, "c": 13.602}, "sites": [["Ta", "2g", 0, 0, 0.3416], ["Ta", "2h", "1/3", "2/3", 0.1647], ["Au", "1a", 0, 0, 0], ["Ga", "1d", "1/3", "2/3", 0.5], ["C", "2i", "2/3", "1/3", 0.2517]], "relaxed_in": "r²SCAN", "starting_structure": "a calculated one from the Open Quantum Materials Database"}, "values": {"mean_charges_e": {"Ta": 1.47, "Au": -1.12, "Ga": -0.69, "C": -2.04}, "charges_of_unlike_sites_e": {"Ta1": 1.34, "Ta2": 1.61}, "mean_basin_volumes_Å3": {"Ta": 13.3, "Au": 21.9, "Ga": 18.7, "C": 11.0}}, "ground_state": {"method": "r²SCAN", "program": "our DFT code", "energy_above_hull_meV_per_atom": 37, "magnetic_order": "none"}, "run_times": {"this_property": ["Our DFT code, r²SCAN single point with Bader charges (8 atoms, 1,024 k-points): 36 s on 4 vCPUs (AMD EPYC)."]}}